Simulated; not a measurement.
{"formula": "HoIrSn", "space_group": "P-62m", "property": "Bader charges", "method": {"name": "r²SCAN, with Bader's analysis of the density", "program": "our DFT code", "known_error": "In our tests on ten compounds of lanthanides with 4f in the core, our DFT code's charge on the lanthanide was 0.03 to 0.08 e higher than VASP's, and no other element's differed by more."}, "notes": ["Sites are numbered by element in the order of the structure's list, and are given only where an element's atoms differ by 0.05 e or more.", "A Bader charge is not an oxidation state: in a salt it's usually smaller, and in an alloy it also counts how the atoms share the space.", "Our own script averages the atoms' charges, and gives any maximum of the density on a bond between two like atoms of a non-metal or metalloid to those atoms.", "Electrons between the atoms, as in an electride, count as an atom's unless the density has a maximum there.", "The values leave out spin–orbit coupling.", "The remaining notes are on the crystal's structure and ground state.", "Ho is calculated as trivalent, with its 4f electrons held in the core, so their moment and levels are left out. Its PAW file is pslibrary's, regenerated with an added f projector that was set by agreement with VASP.", "The ground state's values with spin–orbit coupling are our DFT code's without it, plus the changes that VASP finds in r²SCAN, since our DFT code can't add it with our PAW files that hold 4f electrons in the core."], "caution": "The crystal's structure or ground state is in some doubt; see the notes after the results.", "values": {"mean_charges_e": {"Ho": 1.62, "Ir": -1.74, "Sn": 0.12}, "charges_of_unlike_sites_e": {"Ir1": -1.59, "Ir2": -1.81}, "mean_basin_volumes_Å3": {"Ho": 15.5, "Ir": 25.8, "Sn": 20.9}}, "structure": {"cell": {"a": 7.46, "c": 3.874}, "sites": [["Ho", "3f", 0.4052, 0, 0], ["Ir", "1a", 0, 0, 0], ["Ir", "2d", "1/3", "2/3", 0.5], ["Sn", "3g", 0.7388, 0, 0.5]], "relaxed_in": "r²SCAN", "starting_structure": "a calculated one from the Materials Project"}, "ground_state": {"method": "r²SCAN", "program": "our DFT code", "energy_above_hull_meV_per_atom": 0, "magnetic_order_without_4f_moments": "none"}, "notes_on_the_results": {"notes": ["The remaining notes are on the crystal's structure and ground state.", "Learned potentials relaxed some other structures of this formula and put them higher, and DFT didn't calculate them, so one may still be lower."]}, "run_times": {"this_property": ["Our DFT code, r²SCAN single point with Bader charges (9 atoms, 637 k-points): 35 s on 4 vCPUs (AMD EPYC)."]}}